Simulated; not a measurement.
{"formula": "BaFe2AsP", "space_group": "I4mm", "property": "magnetic ordering temperature, exchange couplings and magnons", "method": {"name": "r²SCAN linear response, with a classical Monte Carlo", "program": "The DFT code and UppASD 6.0.2"}, "notes": ["The spins are turned slightly, with all the electrons free to relax, and the energy is mapped on E = −Σ J e·e over pairs of unit vectors, so a positive J favours parallel spins.", "The Curie–Weiss temperature is much rougher than an ordering temperature, and can have the wrong sign where couplings compete.", "A coupling's neighbours are the number of such pairs that an atom of its first site has, on average.", "The remaining notes are on the crystal's structure and ground state.", "r²SCAN puts the magnetic metals Cr, Fe and Co too low in energy beside many of their compounds, so one that has been made can seem unstable, most of all where that element is among its competing phases.", "In square sheets of Fe in tetrahedra, r²SCAN gives moments that are too large, and often a gap. Real crystals with such sheets are mostly metals, with smaller moments or, as in FeSe and LiFeAs, no magnetic order.", "r²SCAN can give a metal moments that are too large, or that the real one lacks, and can choose the wrong order."], "caution": "Some of these results are doubtful; see the notes after them.", "structure": {"cell": {"a": 3.97, "c": 12.964}, "sites": [["Ba", "2a", 0, 0, 0], ["Fe", "4b", 0, 0.5, 0.2421], ["As", "2a", 0, 0, 0.3505], ["P", "2a", 0, 0, 0.6482]], "relaxed_in": "r²SCAN", "starting_structure": "a calculated one from the Open Quantum Materials Database"}, "values": {"neel_temperature_K": 248, "mean_field_temperature_K": 523, "curie_weiss_temperature_K": -1130, "model_keeps_the_order": true, "magnon_bandwidth_meV": 317, "fastest_magnon_speed_km_per_s": 100, "slowest_magnon_speed_km_per_s": 27, "mean_spins_with_what_they_induce_μB": {"Fe": 2.93}, "chief_couplings": [{"pair": "Fe–Fe", "distance_Å": 2.81, "neighbours": 2, "spins": "opposed", "J_meV": -97.9}, {"pair": "Fe–Fe", "distance_Å": 2.81, "neighbours": 2, "spins": "parallel", "J_meV": 25.1}, {"pair": "Fe–Fe", "distance_Å": 3.97, "neighbours": 2, "spins": "opposed", "J_meV": -42.0}, {"pair": "Fe–Fe", "distance_Å": 3.97, "neighbours": 2, "spins": "opposed", "J_meV": -25.9}, {"pair": "Fe–Fe", "distance_Å": 5.61, "neighbours": 2, "spins": "parallel", "J_meV": -2.5}, {"pair": "Fe–Fe", "distance_Å": 5.61, "neighbours": 2, "spins": "parallel", "J_meV": 0.0}, {"pair": "Fe–Fe", "distance_Å": 6.28, "neighbours": 4, "spins": "opposed", "J_meV": -2.4}, {"pair": "Fe–Fe", "distance_Å": 6.28, "neighbours": 4, "spins": "parallel", "J_meV": 1.3}, {"pair": "Fe–Fe", "distance_Å": 6.48, "neighbours": 2, "spins": "opposed", "J_meV": -3.9}]}, "ground_state": {"method": "r²SCAN", "program": "dft", "energy_above_hull_meV_per_atom": 5, "magnetic_order": "antiferromagnetic"}, "notes_on_the_results": {"notes": ["In this calculation it is a metal.", "All of one atom's couplings add up to: Fe +402 meV. In such a sum each counts as positive where it favours this order. The model fades them out between 12 and 24 Å, and each sum is of the faded ones, though the chief couplings are given whole. Pairs that the crystal's symmetry relates have different couplings in this order, which no Heisenberg model on a rigid lattice would give. One cause may be that the order strains the cell, so that the pairs' lengths differ from those listed by up to 0.11 Å. The couplings are therefore averaged for all but the magnons, and then add up to: Fe +135 meV. In the model, parallel spins lie 214 meV per spin above this order, with the structure held.", "In the model this order is stable against every small turn, so no spiral, canting or other order lies lower.", "In one direction its order has next to no stiffness, since its layers or chains are hardly coupled or since couplings cancel, and a lone layer or chain of such spins never quite orders. So the Monte Carlo's figure is only an estimate: the temperature at which the order spreads across the finite sample that was simulated, or across one of its layers. Whether and where the real crystal orders would depend on its anisotropy and on quantum fluctuations, which are left out. Couplings that oppose this order cancel 42% of those that favour it. The Monte Carlo's figure is sensitive to errors in that share.", "The magnons are from linear spin-wave theory without anisotropy. The higher magnons would be broadened by the electrons' spin flips.", "The response is on a k-mesh of 540 points, with a smearing of 0.1 eV.", "A metal's distant couplings converge slowly. In our test on 142 metals of up to 16 atoms, by the force theorem, a k-mesh 1.5 times as fine, with the couplings faded out by 36 Å, changed the mean-field temperature by a median 1%. It changed those stiffnesses and magnon speeds that we would give as values by a median 3%, and one in ten by over 14%, and it reversed the order's stability against small turns in 9 of the metals.", "The remaining notes are on the crystal's structure and ground state.", "In its magnetic order, a distortion strains the crystal by up to 2.1%, which is averaged out in the structure that is given."]}, "run_times": {"this_property": ["r²SCAN single point (10 atoms, 96 k-points, spin-polarised, light settings): 14 s on 4 vCPUs (AMD EPYC).", "r²SCAN single point with exchange couplings (10 atoms, 540 k-points, spin-polarised): 9.4 min on 16 vCPUs (Intel Xeon).", "UppASD, classical Heisenberg Monte Carlo temperature scan with the model's ground state and spin waves (4 spins and 2,308 couplings per cell, supercells of some thousands of spins): 11 min on 2 vCPUs (AMD EPYC).", "Together these used 2.9 vCPU-hours."]}}